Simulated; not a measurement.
{"formula": "ZnBe2Se3", "space_group": "Cc", "property": "point defect", "of": {"defect": "interstitial H"}, "method": {"name": "r²SCAN supercell at one k-point, searched from several starting structures in PBEsol, corrected for its size, and set against HSE06's band edges", "program": "VASP 6.6.1, with our DFT code for the band edges and the permittivity, and pydefect 0.10.1 for the correction", "known_error": "Hydrogen's levels were 0.07 eV from measured ones on average in eight semiconductors, though in wide gaps it came out deep where a shallow state is also seen; formation energies were 0.5 eV off for Schottky and Frenkel pairs, nearly all in halides, and a like calculation of neutral oxygen vacancies was 0.8 eV off."}, "notes": ["Charges from +1 to −1 were calculated, in a supercell of 48 atoms whose images lie 9.9 Å apart. There, at one mean-value k-point, away from Γ, VASP relaxed eleven defect structures with PBEsol, and then, with r²SCAN, the best at each charge that the defect held. A relaxation stops, often at its first step in the second functional, once it is predicted to gain under 4 meV more in the first or 8 meV in the second, and that gain is counted. One that runs out of steps may have up to 50 meV left. The size correction (after Kumagai and Oba) uses a static permittivity of 8.2 to 8.3 by axis.", "H₂ is taken as no richer than at 1000 K and 1 bar, and all else is at 0 K.", "Only its likeliest places were calculated, so a lower one may have been missed. Only the nearest neighbours are listed, so longer bonds may be left out. HSE06 often makes so wide a gap too narrow, by a few tenths of an eV or, in the widest, by over 2 eV, so levels may lie further from one edge or both than is given, and one just inside the true gap may be missed. The edges' error also passes into the formation energies of charged states, and of those with a shallow or localised carrier.", "The remaining notes are on the crystal's structure and ground state.", "The gap in r²SCAN is typically 20 to 30% too narrow, by our tests."], "values": {"host_band_gap_eV": 3.53, "stable_charges": [1, -1], "transition_levels": [{"charges": "+1/-1", "above_valence_band_eV": 1.57, "below_conduction_band_eV": 1.97}], "formation_energy_with_fermi_level_at_valence_band_top_eV": {"+1": 1.0, "-1": 4.13}, "formation_energy_with_fermi_level_in_mid_gap_eV": 2.36, "growth_for_these_energies": {"favours_the_defect": "most", "chemical_potentials_from_elements_at_0_K_eV": {"H": -0.71}, "in_equilibrium_with": ["H₂ gas at 1000 K and 1 bar"]}}, "structure": {"cell": {"a": 6.517, "b": 11.322, "c": 6.505, "beta": 109.1}, "sites": [["Zn", "4a", 0, 0.0863, 0], ["Be", "4a", -0.0002, 0.4167, 0.0014], ["Be", "4a", 0.002, 0.2543, 0.502], ["Se", "4a", 0.1047, 0.4183, 0.3682], ["Se", "4a", 0.1349, 0.2621, 0.8701], ["Se", "4a", 0.1394, 0.0951, 0.3934]], "relaxed_in": "r²SCAN", "starting_structure": "a calculated one from the Alexandria database"}, "ground_state": {"method": "r²SCAN", "program": "our DFT code", "energy_above_hull_meV_per_atom": 14, "magnetic_order": "none"}, "notes_on_the_results": {"notes": ["Aligned by the mean electrostatic potential, HSE06's valence-band top lies 0.33 eV below r²SCAN's, and its conduction-band bottom 0.08 eV above r²SCAN's, whose gap is 3.12 eV with the supercell's settings. Unless it is said below, a deep level stays put while those edges move, so its depth changes by that edge's shift.", "The level (+1/−1) takes more than one electron at once (negative U), and there the charge 0 lies 0.28 eV higher with its hole self-trapped (and its self-interaction taken out).", "At a charge of +1, it has 1 Se at 1.50 Å. At a charge of −1, it has 1 Be at 1.39 Å and 1 Zn at 1.86 Å, and one Be atom has moved 0.9 Å towards it.", "The following capture's numbers are only for information, and aren't settled, since one of its two states is never stable. At a charge of 0 the defect can capture an electron from the conduction-band bottom, which frees 2.24 eV. The atoms then move, by 3.4 amu^½ Å in mass-weighted distance, and give 1.01 eV to phonons, so the emission peaks at 1.23 eV. Of that relaxation, 0.15 eV is the correction for the cell's size, mostly for the ions' polarisation beyond it. The motion and its forces are only those within the cell. By the forces that set off that motion, the phonons' mean energy is 28 meV, and so the Huang–Rhys factor is 36. That makes the band 0.39 eV wide at half its height in the cold, and 0.56 eV at 300 K. The two states' parabolas cross 0.38 eV up, which is the classical barrier to capture without light. Any error in HSE06's gap passes into these energies. This capture is at the level (0/−1), 1.29 eV above the valence-band top and 2.24 eV below the conduction-band bottom. That isn't among the levels above, since the state at a charge of 0 misses being stable by 0.28 eV where it comes nearest. In that state the hole traps itself. 30% of its orbital is on one H, with 14% on one Zn and 29% in all on three Se nearby. The H's bond to Be, of 1.39 Å, lengthens by 1.15 Å, and its bond to Zn, of 1.86 Å, shortens by 0.14 Å. The H moves 0.67 Å relative to those neighbours.", "With the Fermi level at the valence-band top, the formation energy is 2.84 eV at a charge of 0. By these runs that charge is never stable."]}, "run_times": {"this_property": ["Our DFT code, r²SCAN single point (12 atoms, 36 k-points): 9 s on 4 vCPUs (Intel Xeon 6975P-C).", "Our DFT code, HSE06 single point with band energies (12 atoms, 3×3×3 k-mesh, bands at 3 k-points): 64 s on 16 vCPUs (Intel Xeon Platinum 8488C).", "Our DFT code, r²SCAN single point with band energies (12 atoms, 100 k-points, bands at 4 k-points): 15 s on 4 vCPUs (AMD EPYC 9R14).", "Our DFT code, r²SCAN DFPT Γ-point phonons, permittivity and Born charges with their ground state (12 atoms, 36 k-points, further k-points of its own for the field's response): 31 s on 16 vCPUs (AMD EPYC).", "pydefect, finite-size charge corrections, 18 runs: 1 to 3 s each on 4 vCPUs, summing to 35 s.", "Its runs, timed or not, include those on the perfect crystal, and any on an element, but not those behind its hull of competing phases."]}}